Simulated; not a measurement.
{"material": "amorphous Si₃₇Ge₂₃Te₄₀", "nominal_atomic_percent": {"Ge": 23.0, "Si": 37.0, "Te": 40.0}, "how_its_cells_were_made": "A learned potential (a NEP) cooled 6 melts of about 100 atoms (starting temperature 1200 K) at 0.7 K/ps, under 0.3 GPa, and another, PET-MAD, annealed them. VASP, in r²SCAN+rVV10 without spin, then relaxed each glass's atoms and volume at 0 K. The melts were cooled under a load, which was chosen to bring six trial glasses near their measured densities. So fast a quench leaves more disorder than a real glass has, and the composition may really crystallise or unmix.", "cell": "Number 2 of 6. One cell's values scatter about the glass's.", "atoms_in_the_cell": {"Ge": 23, "Si": 37, "Te": 40}, "structure": {"method": "A learned potential's quench, last relaxed in r²SCAN+rVV10 by our DFT code.", "cubic_cell_side_angstrom": 14.347, "positions_angstrom": {"Ge": [[6.65, 10.55, 12.92], [14.04, 9.29, 5.08], [0.06, 11.71, 1.05], [13.68, 9.88, 2.69], [9.09, 2.02, 14.28], [7.01, 9.56, 2.97], [10.18, 11.65, 4.19], [9.42, 8.59, 8.39], [13.3, 11.41, 6.24], [11.2, 12.09, 7.5], [5.75, 0.38, 11.72], [6.92, 11.06, 10.44], [13.18, 0.11, 0.05], [0.29, 12.52, 7.97], [10.28, 6.99, 4.82], [6.42, 5.28, 3.27], [10.27, 11.14, 0.82], [4.61, 1.37, 0.53], [9.36, 10.2, 10.24], [11.41, 11.57, 9.92], [5.83, 5.3, 6.82], [14.11, 6.02, 6.79], [4.94, 6.0, 10.77]], "Si": [[12.44, 7.6, 5.9], [11.26, 5.22, 0.04], [8.77, 6.77, 11.53], [6.92, 8.77, 5.22], [9.32, 11.17, 6.31], [5.33, 11.77, 0.13], [6.06, 6.65, 8.73], [5.67, 6.81, 4.96], [6.57, 6.6, 12.4], [11.47, 13.58, 3.76], [2.86, 3.56, 4.89], [11.87, 7.34, 0.8], [13.23, 5.66, 11.14], [9.41, 4.25, 1.06], [4.81, 1.83, 2.88], [6.51, 4.81, 13.81], [9.12, 8.84, 6.05], [10.38, 7.96, 2.53], [4.98, 10.3, 1.99], [12.83, 3.51, 14.21], [8.38, 6.65, 9.21], [5.64, 10.19, 6.51], [8.62, 9.68, 13.99], [11.91, 8.56, 13.12], [4.51, 3.6, 13.8], [8.29, 8.14, 1.43], [7.61, 5.8, 1.26], [7.95, 3.7, 4.31], [3.35, 12.38, 13.41], [2.0, 8.82, 5.86], [9.78, 8.8, 12.15], [7.82, 3.93, 6.66], [11.25, 10.09, 2.73], [11.44, 0.11, 7.32], [3.43, 10.71, 5.82], [5.35, 8.5, 13.05], [4.32, 4.1, 3.06]], "Te": [[10.25, 13.16, 11.85], [0.34, 4.19, 12.65], [9.77, 5.09, 7.79], [10.32, 3.99, 3.39], [7.92, 13.56, 10.43], [13.84, 0.69, 7.9], [7.99, 11.98, 2.82], [4.34, 8.06, 0.98], [7.64, 1.75, 7.95], [2.8, 1.08, 4.2], [14.2, 7.43, 1.72], [10.81, 13.86, 1.32], [0.43, 4.27, 4.91], [12.03, 8.36, 8.31], [3.33, 7.88, 11.63], [12.43, 11.02, 13.53], [3.91, 3.64, 11.29], [11.53, 1.83, 12.83], [13.73, 4.49, 8.94], [13.86, 8.04, 11.61], [4.05, 12.64, 11.01], [3.84, 3.7, 7.22], [3.3, 11.59, 3.41], [13.87, 13.1, 4.24], [2.78, 4.56, 1.06], [7.07, 12.28, 6.86], [3.26, 7.29, 4.22], [7.78, 3.23, 12.25], [10.68, 1.15, 5.16], [4.99, 8.96, 8.64], [10.72, 5.0, 11.8], [10.24, 1.69, 8.9], [2.87, 12.59, 7.43], [2.35, 0.16, 0.03], [1.75, 10.49, 13.69], [14.05, 11.72, 10.38], [13.64, 2.17, 1.81], [6.59, 14.03, 14.31], [7.16, 1.34, 3.69], [1.57, 7.52, 7.96]]}}, "density": {"method": "The volume that VASP's r²SCAN+rVV10 gave after the learned potential's quench.", "known_error": "It was about 4% under the measured density in 32 chalcogenide glasses and films.", "g_per_cm3": 4.39}, "thermal_conductivity": {"method": "Calculated by the harmonic theory of Allen and Feldman, in r²SCAN+rVV10 without spin, by our plane-wave PAW DFT code. That relaxed the cell's atoms again at its volume, to 0.003 eV/Å, and found its force constants by perturbation theory, at 300 eV and Γ. They were interpolated to 4×4×4 wavevectors. The long-ranged forces of the Born charges are left out in this cell, where the filled and empty levels at that k-point, which may be a defect's, lie within 0.5 eV, and the levels there are smeared by 0.05 eV. A mode's diffusivity sums its couplings to the others by the heat flux, and we gave that sum's delta function a Gaussian's standard deviation of 0.49 meV, which is four spacings of the lower half of the modes. The modes have Bose–Einstein statistics, and the structure is frozen at every temperature. Anharmonicity, the long free paths of sound waves, any electrons' heat and a film's interfaces are left out.", "known_error": "It usually reads low, and it failed its check on changes. For about 35 chalcogenide glasses and films at room temperature, it gave a median of about 0.75 of the measured value, and 0.6 to 1.15 for eight in ten. Most bulk selenides read about 0.7, as did Ge₂Sb₂Te₅, the best-measured film, while one laboratory's films and two Te-rich glasses mostly read high. It followed the changes among bulk Ge–Ga–Se glasses, but among like tellurides it did worse than assuming none. Other temperatures are unchecked, and many such glasses soften or crystallise below 600 K.", "at_300_k_w_per_m_k": 0.155, "along_x_y_and_z_at_300_k_w_per_m_k": [0.143, 0.141, 0.18], "by_temperature_w_per_m_k": {"100 K": 0.135, "150 K": 0.146, "200 K": 0.151, "250 K": 0.153, "300 K": 0.155, "400 K": 0.156, "500 K": 0.157, "600 K": 0.158}}, "run_times": ["r²SCAN+rVV10 relaxation, perturbation theory and Allen–Feldman sums in our DFT code (100 atoms): 715 s on 16 vCPUs (AMD EPYC)."]}